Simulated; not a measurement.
{"material": "amorphous Si₀.₈P₀.₂O₂.₁ on 4H-SiC", "family": "amorphous insulators on GaN and silicon carbide", "design": {"channel": "4H-SiC", "host": "Si", "guest": "P", "share": 0.2, "nitrogen": 0}, "what": "one cell of amorphous Si₀.₈P₀.₂O₂.₁", "formula": "O84P8Si32", "method": "Quenched from the melt with the learned potential PET-MAD, which also gave the vibrations, and relaxed with its cell in r²SCAN (our DFT code). The gap with vibrations is from one snapshot, so its difference from the gap at rest is noisy. A gap is at Γ. It passes over one filled level for every 20 anions, and up to as many empty ones that are spread over fewer than ten atoms. The optical permittivity is from r²SCAN in VASP.", "check_against_measurements": {"summary": "Barriers for holes were compared with 18 photoemission values from three groups, mostly of simple oxides on GaN. A change of insulator within one group's values was 0.63 eV off, against 1.03 eV for predicting no change, but among the metal oxides alone it was hardly better than predicting no change. Barriers for electrons failed the same check (1.6 eV off, no better than no change), and oxynitrides, the interface's own dipole and the other properties are unchecked.", "properties": {"barrier for holes": {"bar": "missed, with an error in a change of 0.63 eV, where 0.5 was allowed and predicting no change gives 1.03", "least_change_taken_as_resolved": "0.65 eV"}}, "failed": {"barrier for electrons": "an error in a change of 1.63 eV, against a bar of 0.50 and 1.60 for predicting no change"}}, "known_limit": "Against 12 measured cases on GaN and SiC, ten of this method's conduction edges were within about 0.8 eV, as often high as low. MgO's was about 3 eV too low, and that of an oxide of Al and Ti 1.5 eV too high. So a change in the barrier for electrons between insulators was no better than predicting none.", "caveats": ["By our own rule, a cell is partly crystallised if its cations' strongest Bragg peak is over half a perfect crystal's. Glassy ones have 0.15 to 0.4 of it, and some lie between.", "The hybrid's gaps of these glasses can miss those of real films by about 2 eV either way. Silica's is 9.9 eV against a measured 8.9 (Afanas'ev and Stesmans, 2000), and MgO's barriers on GaN are 2.3 eV for holes and 0.1 for electrons, against a measured 1.2 and 2.8 (Supardan and colleagues, 2019)."], "quench_ps": 13.8, "partly_crystallised": false, "density_g_cm3": 2.113, "optical_permittivity_zz": 2.056, "gap_ev": {"r2scan": 5.675, "hse06": 6.761, "dielectric_dependent_pbe0": 9.963, "dielectric_dependent_pbe0_with_vibrations": 9.387}, "cations": {"P": {"anions_around": 4.0, "median_bond_angstrom": 1.568}, "Si": {"anions_around": 4.062, "median_bond_angstrom": 1.618}}, "largest_force_left_ev_angstrom": 0.042, "structure_from_learned_potential": {"lattice_angstrom": [[12.66, 0.0, 0.0], [0.0, 12.66, 0.0], [0.0, 0.0, 12.66]], "sites_fractional": [["O", 0.0926, 0.9795, 0.2948], ["O", 0.8517, 0.4774, 0.2831], ["O", 0.7457, 0.5438, 0.449], ["Si", 0.4163, 0.5963, 0.1604], ["O", 0.9045, 0.7123, 0.748], ["Si", 0.7897, 0.8901, 0.5621], ["P", 0.7395, 0.5737, 0.5704], ["O", 0.5843, 0.2023, 0.3181], ["O", 0.4192, 0.5656, 0.8355], ["O", 0.0776, 0.1619, 0.2613], ["Si", 0.0879, 0.0874, 0.369], ["Si", 0.4282, 0.2386, 0.8233], ["O", 0.7258, 0.9351, 0.2619], ["Si", 0.8179, 0.6613, 0.8294], ["O", 0.8608, 0.6065, 0.5902], ["O", 0.1977, 0.1076, 0.431], ["P", 0.4374, 0.9833, 0.4026], ["O", 0.4902, 0.6022, 0.556], ["P", 0.9899, 0.9467, 0.8796], ["O", 0.6175, 0.4278, 0.0157], ["O", 0.3354, 0.5531, 0.2509], ["Si", 0.8244, 0.2982, 0.999], ["Si", 0.8849, 0.0729, 0.0426], ["O", 0.1164, 0.5665, 0.1819], ["Si", 0.5239, 0.9521, 0.1069], ["Si", 0.6036, 0.1772, 0.1902], ["Si", 0.7395, 0.9145, 0.1354], ["O", 0.8139, 0.3719, 0.1024], ["O", 0.3301, 0.7295, 0.7444], ["O", 0.4233, 0.4127, 0.5515], ["O", 0.3105, 0.2704, 0.8615], ["O", 0.1718, 0.0465, 0.1011], ["Si", 0.8705, 0.1139, 0.496], ["O", 0.846, 0.6993, 0.9473], ["O", 0.2454, 0.3396, 0.6331], ["O", 0.4331, 0.7215, 0.171], ["O", 0.6805, 0.682, 0.5843], ["Si", 0.8088, 0.4408, 0.3982], ["O", 0.8926, 0.1979, 0.0351], ["O", 0.5681, 0.0617, 0.1571], ["O", 0.0583, 0.3156, 0.5877], ["O", 0.9806, 0.8544, 0.9623], ["Si", 0.3192, 0.603, 0.7613], ["Si", 0.4574, 0.6282, 0.9428], ["Si", 0.9094, 0.7721, 0.0299], ["Si", 0.4536, 0.7949, 0.2768], ["O", 0.5522, 0.2542, 0.1021], ["Si", 0.4072, 0.0112, 0.8917], ["O", 0.044, 0.6849, 0.6053], ["O", 0.1448, 0.1905, 0.955], ["O", 0.2114, 0.5702, 0.8195], ["O", 0.2126, 0.6805, 0.3558], ["O", 0.5299, 0.5361, 0.1723], ["O", 0.3266, 0.5417, 0.4481], ["O", 0.9744, 0.9201, 0.7694], ["Si", 0.1777, 0.0684, 0.9754], ["O", 0.0863, 0.5894, 0.9837], ["Si", 0.8336, 0.4848, 0.1565], ["Si", 0.9283, 0.3308, 0.5851], ["Si", 0.1226, 0.5119, 0.8882], ["O", 0.0211, 0.4895, 0.8155], ["O", 0.9868, 0.0959, 0.4448], ["O", 0.6276, 0.878, 0.0876], ["O", 0.7806, 0.141, 0.4074], ["O", 0.3872, 0.0154, 0.5127], ["O", 0.5792, 0.7966, 0.315], ["P", 0.0422, 0.595, 0.1002], ["O", 0.8347, 0.009, 0.5588], ["O", 0.4345, 0.2699, 0.6994], ["O", 0.9709, 0.0302, 0.1257], ["O", 0.7089, 0.8688, 0.6592], ["O", 0.4541, 0.1146, 0.8341], ["O", 0.8942, 0.3822, 0.6953], ["Si", 0.65, 0.8924, 0.3556], ["O", 0.8851, 0.3551, 0.9026], ["O", 0.9948, 0.7101, 0.1031], ["O", 0.7037, 0.4865, 0.6362], ["Si", 0.3205, 0.1167, 0.4554], ["Si", 0.6169, 0.5374, 0.0784], ["O", 0.1652, 0.4005, 0.9365], ["O", 0.53, 0.7798, 0.7139], ["P", 0.9338, 0.7042, 0.6274], ["O", 0.4485, 0.7519, 0.9106], ["O", 0.7737, 0.0232, 0.0767], ["O", 0.9104, 0.0318, 0.9224], ["O", 0.4748, 0.9766, 0.9928], ["O", 0.7089, 0.2563, 0.9612], ["Si", 0.5951, 0.3066, 0.9929], ["P", 0.313, 0.6259, 0.3527], ["O", 0.3603, 0.2242, 0.5053], ["Si", 0.4289, 0.7962, 0.7915], ["P", 0.1484, 0.2644, 0.6548], ["Si", 0.9042, 0.4392, 0.8086], ["Si", 0.079, 0.0531, 0.188], ["O", 0.7038, 0.7038, 0.7921], ["O", 0.7311, 0.3415, 0.3775], ["O", 0.9384, 0.5263, 0.0954], ["O", 0.8211, 0.5346, 0.8257], ["Si", 0.1869, 0.287, 0.8836], ["O", 0.4153, 0.6931, 0.3597], ["O", 0.5784, 0.6183, 0.9862], ["Si", 0.6517, 0.7573, 0.6885], ["O", 0.1733, 0.1531, 0.636], ["O", 0.3932, 0.877, 0.3727], ["O", 0.4497, 0.9052, 0.1968], ["O", 0.2928, 0.0438, 0.9343], ["O", 0.8854, 0.8037, 0.5708], ["P", 0.3981, 0.5345, 0.5502], ["O", 0.8774, 0.2142, 0.5747], ["O", 0.8289, 0.8274, 0.1106], ["O", 0.5598, 0.9836, 0.3994], ["O", 0.3806, 0.5827, 0.0367], ["Si", 0.7129, 0.2227, 0.3358], ["O", 0.7254, 0.8688, 0.4536], ["O", 0.1184, 0.2886, 0.7727], ["Si", 0.3669, 0.3093, 0.5996], ["O", 0.7324, 0.1981, 0.2087], ["O", 0.8988, 0.402, 0.482], ["O", 0.1019, 0.9913, 0.9068], ["O", 0.4028, 0.9196, 0.8037], ["O", 0.5127, 0.2989, 0.8966], ["O", 0.3885, 0.082, 0.3447], ["O", 0.733, 0.5598, 0.128], ["O", 0.3189, 0.5457, 0.646]]}, "structure_after_r2scan": {"lattice_angstrom": [[12.374, 0.224, 0.168], [0.224, 12.995, 0.204], [0.168, 0.204, 12.179]], "sites_fractional": [["O", 0.0997, 0.9815, 0.3013], ["O", 0.8694, 0.4625, 0.2835], ["O", 0.7473, 0.5338, 0.4453], ["Si", 0.4222, 0.6071, 0.1849], ["O", 0.9002, 0.6942, 0.7373], ["Si", 0.7985, 0.8891, 0.5747], ["P", 0.7567, 0.5772, 0.5637], ["O", 0.5689, 0.2117, 0.3206], ["O", 0.4286, 0.5791, 0.8557], ["O", 0.0636, 0.1532, 0.2397], ["Si", 0.0813, 0.0942, 0.3611], ["Si", 0.4415, 0.2405, 0.8067], ["O", 0.7147, 0.9289, 0.2714], ["Si", 0.8183, 0.6474, 0.8322], ["O", 0.8799, 0.613, 0.5574], ["O", 0.1827, 0.1329, 0.4242], ["P", 0.4265, 0.0073, 0.4224], ["O", 0.4985, 0.6105, 0.4907], ["P", 0.9842, 0.9406, 0.8731], ["O", 0.6096, 0.4175, 0.0157], ["O", 0.324, 0.5748, 0.2692], ["Si", 0.8421, 0.286, 0.0013], ["Si", 0.8787, 0.0578, 0.0436], ["O", 0.1156, 0.5436, 0.169], ["Si", 0.5056, 0.9551, 0.1142], ["Si", 0.5927, 0.1676, 0.1948], ["Si", 0.7293, 0.9119, 0.1407], ["O", 0.8288, 0.3529, 0.1102], ["O", 0.3328, 0.7381, 0.7571], ["O", 0.4223, 0.4335, 0.5213], ["O", 0.3229, 0.2689, 0.8587], ["O", 0.1745, 0.0295, 0.0906], ["Si", 0.8611, 0.1119, 0.5068], ["O", 0.8451, 0.7005, 0.9451], ["O", 0.2473, 0.3585, 0.6236], ["O", 0.475, 0.7097, 0.2202], ["O", 0.6911, 0.6823, 0.576], ["Si", 0.8086, 0.4287, 0.3967], ["O", 0.9012, 0.1776, 0.0322], ["O", 0.5445, 0.0559, 0.1789], ["O", 0.064, 0.296, 0.5786], ["O", 0.9887, 0.8464, 0.9585], ["Si", 0.3361, 0.613, 0.7684], ["Si", 0.4662, 0.6456, 0.9586], ["Si", 0.9089, 0.7686, 0.0279], ["Si", 0.4371, 0.8078, 0.2999], ["O", 0.5545, 0.2355, 0.0882], ["Si", 0.4109, 0.0178, 0.8771], ["O", 0.0617, 0.683, 0.6045], ["O", 0.1489, 0.1898, 0.9589], ["O", 0.2235, 0.5654, 0.8073], ["O", 0.15, 0.6611, 0.3529], ["O", 0.5148, 0.5146, 0.1807], ["O", 0.2958, 0.581, 0.471], ["O", 0.9739, 0.9141, 0.7592], ["Si", 0.1739, 0.0657, 0.9628], ["O", 0.0827, 0.5847, 0.9666], ["Si", 0.8394, 0.4664, 0.1558], ["Si", 0.9294, 0.3145, 0.5904], ["Si", 0.1303, 0.5069, 0.8741], ["O", 0.0346, 0.4817, 0.7936], ["O", 0.9728, 0.0999, 0.4365], ["O", 0.6149, 0.8837, 0.0922], ["O", 0.7602, 0.146, 0.429], ["O", 0.3746, 0.0419, 0.5369], ["O", 0.5592, 0.8125, 0.3541], ["P", 0.039, 0.5831, 0.0897], ["O", 0.8369, 0.0062, 0.5743], ["O", 0.443, 0.2854, 0.6802], ["O", 0.9692, 0.0065, 0.1234], ["O", 0.7247, 0.8536, 0.6804], ["O", 0.4629, 0.1172, 0.8149], ["O", 0.8994, 0.3703, 0.7016], ["Si", 0.6372, 0.9029, 0.3775], ["O", 0.9165, 0.346, 0.9111], ["O", 0.9916, 0.6966, 0.1019], ["O", 0.7312, 0.5012, 0.6501], ["Si", 0.3004, 0.142, 0.4784], ["Si", 0.6104, 0.5181, 0.0875], ["O", 0.1703, 0.3955, 0.9269], ["O", 0.5319, 0.7729, 0.6992], ["P", 0.9462, 0.7004, 0.6158], ["O", 0.4694, 0.764, 0.9133], ["O", 0.7618, 0.0223, 0.0851], ["O", 0.8899, 0.0114, 0.9195], ["O", 0.4617, 0.9922, 0.9953], ["O", 0.7259, 0.2606, 0.9528], ["Si", 0.6036, 0.3002, 0.9835], ["P", 0.2657, 0.6455, 0.3584], ["O", 0.3608, 0.2513, 0.482], ["Si", 0.4379, 0.8022, 0.7896], ["P", 0.1671, 0.2695, 0.6426], ["Si", 0.9175, 0.4314, 0.8118], ["Si", 0.0778, 0.0397, 0.1819], ["O", 0.6974, 0.6811, 0.7958], ["O", 0.7252, 0.3403, 0.369], ["O", 0.9333, 0.5201, 0.0813], ["O", 0.8336, 0.524, 0.8453], ["Si", 0.1959, 0.2819, 0.8828], ["O", 0.3329, 0.7436, 0.3594], ["O", 0.5854, 0.613, 0.0013], ["Si", 0.6589, 0.7474, 0.6885], ["O", 0.2249, 0.1695, 0.6121], ["O", 0.3862, 0.9047, 0.3944], ["O", 0.4227, 0.8947, 0.1939], ["O", 0.2847, 0.0437, 0.8987], ["O", 0.8992, 0.8045, 0.5643], ["P", 0.4052, 0.5542, 0.53], ["O", 0.8771, 0.2031, 0.5924], ["O", 0.8238, 0.8277, 0.1082], ["O", 0.5535, 0.0018, 0.4188], ["O", 0.38, 0.6254, 0.059], ["Si", 0.6998, 0.2225, 0.3405], ["O", 0.7214, 0.8798, 0.4721], ["O", 0.1326, 0.268, 0.765], ["Si", 0.3741, 0.3308, 0.5776], ["O", 0.7251, 0.1817, 0.2144], ["O", 0.8956, 0.3824, 0.4834], ["O", 0.0869, 0.0023, 0.8971], ["O", 0.4209, 0.9247, 0.7929], ["O", 0.5309, 0.2931, 0.8767], ["O", 0.3756, 0.0997, 0.3579], ["O", 0.727, 0.5308, 0.1402], ["O", 0.3712, 0.5609, 0.6538]]}, "run_times": ["r²SCAN and HSE06 on the channel's crystal in our DFT code (8 atoms): 8 s on 16 vCPUs (Intel Xeon).", "melt, quench and vibrations of the glass with PET-MAD, 6 runs (124 atoms): 1,257 to 6,115 s each on 4 vCPUs (AMD EPYC, Intel Xeon).", "r²SCAN relaxation of the glass in our DFT code, 6 runs (124 atoms): 129 to 330 s each on 16 vCPUs (AMD EPYC, Intel Xeon).", "levels of the glass in our DFT code, once with HSE06 and twice with dielectric-dependent PBE0, 6 runs (124 atoms): 301 to 378 s each on 16 vCPUs (AMD EPYC).", "melt and quench of the insulator on the channel with PET-MAD, 10 runs (273 atoms): 1,399 to 3,862 s each on 16 vCPUs (AMD EPYC, Intel Xeon).", "r²SCAN relaxation of the stack in our DFT code, 10 runs (369 atoms): 152 to 382 s each on 16 vCPUs (AMD EPYC, Intel Xeon)."]}